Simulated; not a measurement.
{"material": "amorphous SiO₂/largely crystalline HfO₂ with an oxide layer of 75% Pm and 25% Sn", "family": "dipole layers between amorphous silica and largely crystalline hafnia", "design": {"dopant": "Sn", "codopant": "Pm", "share": 75}, "added_cations_1e14_per_cm2": {"Pm": 5.44, "Sn": 1.81}, "method": "Learned potentials made this structure. NEP89 quenched the two films, and PET-MAD relaxed them, and then, with every mass set to 25 u, melted the middle of the stack at 5000 K, held it at 3200 K for 4.5 ps, cooled it to 1400 K in 9 ps and then to 100 K, and relaxed it. r²SCAN in our DFT code at 500 eV (PAW, Γ point, dipole correction) then relaxed it for up to 12 steps, towards 0.12 eV/Å. Atoms tagged 0 stayed where the potentials put them, and those tagged 2 moved as one body. The undoped stacks' and crystalline oxides' values were calculated beforehand in our DFT code, with the same PAW files. A threshold shift is the vacuum step of a blank, which is the same stack with a layer of HfO₂, less this stack's. The learned potential is poor for open 4f shells, so it melted La in place of Pm, and only the DFT relaxation tells the two apart. There Pm is trivalent, with its 4f electrons held in the core, so their levels are left out of the gap.", "check_against_measurements": "This method missed its check: for six elements, differences between mean shifts were 0.32 V off, where 0.25 was allowed and predicting no change gives 0.44. That supports a large change's direction, and not its size. The other quantities are unchecked. No measured shift was compared for Pm. No measured shift was compared for Sn.", "limits": "There is no silicon channel, gate metal or fixed charge, and the layer was put at the interface by hand. The potentials have no explicit long-range electrostatics. PET-MAD's energies favour large dipoles more than r²SCAN's do, so it probably exaggerates differences between layers. The slab's free faces can set its gap. The melt's height is fixed by an assumed volume for each oxide, which the added thickness mostly repeats.", "note": "This is one small glass. Its step scatters from glass to glass by 0.6 to 1.2 V, depending on the layer, so only the mean of many is a prediction. A state's shares are as our DFT code divides it among the atoms, and another division would give other shares.", "caution": "Some of these results are doubtful; see the notes after them.", "zero_of_the_shifts": "The blank only adds HfO₂ to HfO₂, which should shift nothing, yet its vacuum step lies 0.26 ± 0.05 V from that of the stack with no layer, for an unknown cause. So the zero of these shifts is unsure by about that much, and those from the blank were mostly more negative than the measured ones.", "threshold_shift_of_all_cells_V": {"mean": -0.425, "standard_error": 0.08, "cells": 123, "mean_from_the_stack_with_no_layer": -0.168}, "r2SCAN": {"vacuum_step_hafnia_less_silica_eV": -0.03, "slab_gap_eV": 3.646, "highest_filled_state_shares": {"O": 0.96, "Si": 0.0, "Hf": 0.04, "Pm": 0.0, "Sn": 0.0}, "lowest_empty_state_shares": {"O": 0.61, "Si": 0.09, "Hf": 0.05, "Pm": 0.04, "Sn": 0.21}, "threshold_shift_V": -1.914, "largest_force_left_eV_per_angstrom": 0.049, "dopants": {"Pm": {"effective_coordination_number": 5.68, "oxygen_bond_angstrom": 2.367, "share_of_its_oxygens_on_Si": 0.37, "share_of_its_oxygens_on_Hf": 0.59}, "Sn": {"effective_coordination_number": 5.2, "oxygen_bond_angstrom": 2.049, "share_of_its_oxygens_on_Si": 0.5, "share_of_its_oxygens_on_Hf": 0.5}}, "Si_O_Si_bridges": 43, "oxygens_on_one_Si": 10, "O_O_bonds": 0}, "structure_from_the_learned_potentials": {"cell_angstrom": [10.5, 10.5, 30.0], "elements": "O O O O O Si Si O Si Si Si Si O O O O O O Si O O O Si O Si Si O Si Si O O O O O O Si O O O O Si O O O O Si Si Si O O O Si Si Si O O O O O O O Si O O O Si O O Si Si O O Hf Hf O Hf Hf O Hf O O O O O Hf O O O O Hf O O Hf Hf Hf Hf Hf O Hf O O Hf Hf O O O O O O O O Hf O O Hf O Hf O O O O O Hf O O Hf O O O O O Hf O O O O Hf O Hf O O O Hf O O Pm Pm Pm O O Pm O Sn O O O O Sn Pm O O Pm O O O", "tags": "111000101010110100111100010011000101110011101011010100111101110001110000212121122211121111122121111122212111222222222221211111122122211121121222111111111111111111111", "positions_angstrom": [[10.329, 8.335, 8.967], [1.625, 7.465, 10.44], [8.071, 7.979, 15.323], [3.056, 2.138, 5.586], [9.836, 2.84, 7.879], [6.588, 8.017, 8.836], [7.567, 7.409, 13.902], [6.633, 6.939, 7.631], [2.866, 8.249, 9.703], [5.746, 5.693, 7.143], [9.201, 3.631, 15.77], [9.728, 3.36, 6.324], [7.486, 2.498, 13.096], [1.677, 3.362, 14.611], [7.892, 8.933, 8.681], [3.194, 9.942, 13.43], [4.562, 0.267, 6.753], [6.863, 2.815, 7.819], [7.289, 9.244, 11.354], [1.765, 3.202, 12.027], [5.107, 2.068, 12.594], [6.613, 7.961, 10.494], [1.737, 2.535, 6.42], [1.404, 1.349, 7.496], [3.181, 6.99, 6.999], [0.261, 6.952, 9.726], [0.522, 5.616, 8.828], [4.098, 9.515, 7.62], [8.947, 3.073, 12.845], [3.912, 0.771, 10.886], [2.936, 9.624, 8.772], [5.341, 8.984, 8.509], [10.031, 4.957, 6.45], [9.992, 1.894, 12.425], [1.696, 6.51, 6.598], [0.874, 1.906, 11.534], [3.399, 8.809, 11.17], [5.43, 9.475, 17.05], [3.284, 7.019, 8.634], [5.412, 4.876, 8.505], [3.073, 10.316, 11.881], [0.534, 1.88, 9.962], [7.363, 8.744, 12.897], [1.871, 3.975, 7.188], [9.979, 4.905, 16.457], [6.883, 3.196, 6.224], [9.706, 5.682, 12.274], [1.882, 4.27, 13.31], [3.531, 8.483, 6.497], [9.065, 4.276, 11.758], [0.426, 2.668, 5.464], [6.028, 2.453, 13.856], [5.512, 3.273, 8.619], [0.095, 1.511, 8.451], [9.774, 6.593, 10.932], [8.826, 9.637, 10.832], [3.768, 7.352, 15.333], [8.793, 6.503, 13.299], [6.562, 4.777, 6.094], [1.551, 0.45, 11.82], [7.709, 3.397, 16.155], [9.224, 9.508, 9.24], [9.449, 0.382, 8.354], [4.343, 6.039, 6.419], [8.344, 2.953, 5.616], [5.371, 1.398, 11.157], [5.65, 2.59, 10.086], [6.434, 0.144, 11.198], [0.892, 5.282, 7.29], [4.426, 1.811, 6.377], [4.299, 2.592, 7.8], [5.72, 2.302, 5.529], [7.432, 1.738, 24.106], [0.498, 2.584, 20.37], [2.179, 0.594, 24.526], [3.851, 8.347, 17.119], [3.931, 1.745, 24.106], [5.694, 9.395, 20.846], [9.23, 10.483, 18.945], [2.176, 5.848, 24.534], [0.429, 2.998, 22.527], [9.179, 8.288, 24.475], [5.578, 6.892, 20.571], [7.147, 1.102, 18.032], [2.426, 0.529, 18.578], [5.684, 0.594, 24.529], [0.777, 3.778, 18.731], [2.249, 9.541, 16.961], [2.1, 9.323, 20.864], [7.414, 2.81, 20.47], [2.372, 1.614, 20.387], [0.426, 5.523, 22.719], [3.927, 6.998, 24.103], [0.441, 7.949, 20.388], [9.18, 9.656, 22.997], [5.643, 5.543, 19.05], [7.46, 7.934, 20.392], [5.68, 4.19, 20.917], [2.251, 5.36, 19.094], [2.239, 6.79, 20.599], [9.177, 5.846, 24.536], [0.428, 1.741, 24.106], [5.68, 9.659, 23.0], [5.821, 1.571, 20.533], [5.679, 5.85, 24.533], [2.255, 1.746, 16.888], [9.548, 10.124, 16.702], [4.023, 4.158, 18.947], [7.432, 0.273, 22.708], [5.678, 3.036, 24.48], [9.18, 3.033, 24.489], [2.178, 9.662, 22.997], [2.176, 8.289, 24.469], [0.428, 8.249, 22.516], [7.43, 6.995, 24.106], [0.428, 0.276, 22.711], [9.179, 4.405, 23.014], [7.438, 2.996, 22.527], [5.675, 8.29, 24.475], [3.874, 6.897, 18.584], [3.93, 8.25, 22.517], [5.435, 5.334, 16.87], [4.054, 2.78, 20.416], [2.169, 4.105, 20.844], [0.816, 8.587, 14.739], [5.747, 0.01, 19.102], [0.501, 1.069, 18.897], [7.434, 8.245, 22.519], [3.928, 5.522, 22.72], [0.057, 8.967, 18.715], [3.932, 0.276, 22.713], [5.679, 4.41, 23.011], [2.181, 3.036, 24.481], [4.275, 1.481, 18.608], [9.228, 4.018, 20.837], [9.022, 1.61, 20.22], [0.427, 6.997, 24.103], [7.031, 3.934, 18.834], [3.812, 8.078, 20.483], [9.178, 0.589, 24.527], [9.208, 9.446, 20.835], [7.431, 5.522, 22.719], [2.176, 4.409, 23.01], [3.931, 2.998, 22.524], [7.309, 6.642, 18.729], [5.678, 2.885, 16.998], [1.051, 0.414, 15.328], [7.342, 10.188, 15.984], [9.193, 6.881, 20.564], [6.18, 6.587, 13.929], [2.359, 7.684, 13.432], [9.421, 3.82, 14.171], [4.8, 5.629, 15.01], [2.407, 5.128, 16.988], [7.485, 9.297, 18.89], [0.623, 6.545, 18.668], [5.397, 3.762, 14.567], [1.32, 3.558, 16.655], [10.268, 7.83, 16.628], [3.178, 5.277, 13.549], [3.854, 9.48, 18.99], [9.14, 5.238, 18.823], [6.033, 1.347, 15.014], [0.742, 5.478, 12.898], [10.193, 2.378, 16.188]]}, "structure_after_r2SCAN": {"cell_angstrom": [10.5, 10.5, 30.0], "elements": "O O O O O Si Si O Si Si Si Si O O O O O O Si O O O Si O Si Si O Si Si O O O O O O Si O O O O Si O O O O Si Si Si O O O Si Si Si O O O O O O O Si O O O Si O O Si Si O O Hf Hf O Hf Hf O Hf O O O O O Hf O O O O Hf O O Hf Hf Hf Hf Hf O Hf O O Hf Hf O O O O O O O O Hf O O Hf O Hf O O O O O Hf O O Hf O O O O O Hf O O O O Hf O Hf O O O Hf O O Pm Pm Pm O O Pm O Sn O O O O Sn Pm O O Pm O O O", "tags": "111000101010110100111100010011000101110011101011010100111101110001110000212121122211121111122121111122212111222222222221211111122122211121121222111111111111111111111", "positions_angstrom": [[10.336, 8.318, 8.846], [1.611, 7.536, 10.399], [8.345, 7.859, 15.213], [3.056, 2.138, 5.586], [9.836, 2.84, 7.879], [6.588, 8.017, 8.836], [7.718, 7.228, 13.859], [6.633, 6.939, 7.631], [2.885, 8.248, 9.69], [5.746, 5.693, 7.143], [9.696, 3.544, 15.526], [9.728, 3.36, 6.324], [7.649, 2.639, 12.879], [2.028, 3.26, 14.269], [7.892, 8.933, 8.681], [3.32, 9.838, 13.406], [4.562, 0.267, 6.753], [6.863, 2.815, 7.819], [7.39, 9.142, 11.346], [1.915, 3.19, 11.753], [5.279, 1.933, 12.564], [6.647, 7.898, 10.476], [1.737, 2.535, 6.42], [1.404, 1.349, 7.496], [3.181, 6.99, 6.999], [0.266, 6.984, 9.682], [0.522, 5.616, 8.828], [4.098, 9.515, 7.62], [9.164, 3.068, 12.672], [4.052, 0.657, 10.849], [2.936, 9.624, 8.772], [5.341, 8.984, 8.509], [10.031, 4.957, 6.45], [10.127, 1.806, 12.312], [1.696, 6.51, 6.598], [1.02, 1.854, 11.464], [3.498, 8.72, 11.147], [6.005, 9.326, 16.701], [3.284, 7.019, 8.634], [5.412, 4.876, 8.505], [3.202, 10.239, 11.866], [0.62, 1.798, 9.916], [7.478, 8.604, 12.872], [1.871, 3.975, 7.188], [10.394, 4.854, 16.229], [6.883, 3.196, 6.224], [9.896, 5.636, 12.168], [2.129, 4.249, 13.025], [3.531, 8.483, 6.497], [9.339, 4.232, 11.55], [0.426, 2.668, 5.464], [6.289, 2.354, 13.743], [5.512, 3.273, 8.619], [0.095, 1.511, 8.451], [9.792, 6.64, 10.887], [8.924, 9.534, 10.812], [4.042, 7.204, 15.125], [8.954, 6.348, 13.24], [6.562, 4.777, 6.094], [1.71, 0.417, 11.797], [8.204, 3.176, 15.778], [9.249, 9.486, 9.206], [9.449, 0.382, 8.354], [4.343, 6.039, 6.419], [8.344, 2.953, 5.616], [5.499, 1.308, 11.112], [5.687, 2.542, 10.056], [6.577, 0.066, 11.151], [0.892, 5.282, 7.29], [4.426, 1.811, 6.377], [4.299, 2.592, 7.8], [5.72, 2.302, 5.529], [8.1, 1.516, 23.73], [1.14, 2.385, 19.999], [2.847, 0.372, 24.149], [4.398, 8.256, 16.812], [4.599, 1.522, 23.729], [6.359, 9.205, 20.476], [9.847, 10.303, 18.561], [2.844, 5.626, 24.157], [1.096, 2.776, 22.15], [9.847, 8.066, 24.098], [6.255, 6.732, 20.156], [7.737, 0.946, 17.664], [3.08, 0.394, 18.228], [6.352, 0.372, 24.152], [1.461, 3.606, 18.326], [2.821, 9.442, 16.683], [2.73, 9.11, 20.472], [8.075, 2.611, 20.102], [3.019, 1.45, 20.03], [1.094, 5.301, 22.342], [4.595, 6.776, 23.727], [1.105, 7.754, 19.995], [9.848, 9.433, 22.62], [6.383, 5.373, 18.667], [8.155, 7.762, 20.019], [6.362, 3.988, 20.541], [2.938, 5.195, 18.729], [2.903, 6.573, 20.238], [9.845, 5.624, 24.16], [1.096, 1.519, 23.73], [6.348, 9.437, 22.624], [6.472, 1.39, 20.162], [6.347, 5.628, 24.156], [2.827, 1.551, 16.514], [10.05, 9.981, 16.356], [4.707, 4.006, 18.596], [8.099, 0.051, 22.332], [6.346, 2.814, 24.104], [9.848, 2.81, 24.112], [2.846, 9.44, 22.62], [2.844, 8.067, 24.093], [1.096, 8.027, 22.14], [8.098, 6.773, 23.729], [1.096, 0.054, 22.334], [9.846, 4.183, 22.637], [8.106, 2.774, 22.151], [6.343, 8.068, 24.099], [4.47, 6.751, 18.21], [4.598, 8.028, 22.141], [6.07, 5.189, 16.636], [4.71, 2.614, 20.053], [2.826, 3.927, 20.45], [1.151, 8.299, 14.621], [6.37, -0.164, 18.757], [1.139, 0.858, 18.542], [8.102, 8.023, 22.142], [4.596, 5.3, 22.344], [0.567, 8.709, 18.302], [4.6, 0.054, 22.336], [6.347, 4.188, 22.634], [2.849, 2.813, 24.104], [4.918, 1.349, 18.234], [9.922, 3.792, 20.464], [9.662, 1.405, 19.85], [1.095, 6.775, 23.726], [7.767, 3.772, 18.471], [4.473, 7.878, 20.114], [9.846, 0.367, 24.15], [9.853, 9.237, 20.453], [8.099, 5.3, 22.343], [2.844, 4.186, 22.633], [4.599, 2.776, 22.147], [8.08, 6.467, 18.368], [6.303, 2.752, 16.774], [1.504, 0.106, 15.189], [7.844, 10.103, 15.712], [9.889, 6.669, 20.236], [6.366, 6.379, 13.924], [2.678, 7.501, 13.31], [9.826, 3.812, 13.92], [4.917, 5.379, 15.012], [3.231, 4.807, 16.441], [8.102, 9.133, 18.51], [1.297, 6.334, 18.255], [5.551, 3.534, 14.563], [1.922, 3.326, 16.291], [10.481, 7.584, 16.354], [3.436, 5.215, 13.256], [4.483, 9.342, 18.674], [9.86, 5.056, 18.595], [6.503, 1.203, 14.826], [0.991, 5.498, 12.673], [10.71, 2.294, 15.907]]}, "notes_on_the_results": {"known_limit": "Where our DFT code holds a lanthanide's 4f shell in the core, it uses pslibrary's PAW files with an added f projector. That projector was set by agreement with VASP, so a repeat in VASP isn't wholly independent. "}, "run_times": ["melt and quench of 2 cells with the learned potential PET-MAD, 64 runs (165 atoms): 2,199 to 6,314 s each on 4 vCPUs (AMD EPYC, Intel Xeon).", "r²SCAN relaxation in our DFT code, 126 runs (165 atoms): 157 to 1,215 s each on 16 vCPUs (AMD EPYC, Intel Xeon).", "HSE06 single point in our DFT code, 4 runs (165 atoms): 413 to 1,012 s each on 16 vCPUs (AMD EPYC, Intel Xeon)."]}